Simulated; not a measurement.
{"formula": "Ba2CuMnAl2F14", "space_group": "C2/c", "property": "band gap", "method": {"name": "HSE06, without phonons or spin–orbit coupling", "program": "dft", "known_error": "In our tests on 44 magnetic insulators of 3d metals, HSE06 missed the measured gap, mostly an edge of absorption, by 0.7 eV on average, and was usually too wide."}, "notes": ["The least direct gap is taken within one spin.", "Excitations within a partly filled d shell can absorb light far below this gap.", "Coordinates of k are in the reciprocal axes of the conventional cell.", "The remaining notes are on the crystal's structure and ground state.", "r²SCAN+U can choose the wrong magnetic order, or give one to a crystal that really has none."], "caution": "The crystal's structure or ground state is in some doubt; see the notes after the results.", "values": {"band_gap_eV": 4.27, "gap_type": "indirect, but nearly direct", "valence_top_at": "zone-boundary point k = (0.5, 0.5, 0)", "conduction_bottom_at": "zone-boundary point k = (1, 0, 0)", "least_direct_gap_eV": 4.28, "least_direct_gap_at": "zone-boundary point k = (1, 0, 0)", "sizes_of_the_largest_moments_within_atomic_spheres_μB": {"Mn": 4.3, "Cu": 0.83}}, "structure": {"cell": {"a": 13.67, "b": 5.186, "c": 14.303, "beta": 91.98}, "sites": [["Ba", "8f", 0.1895, 0.4424, 0.1204], ["Cu", "4a", 0, 0, 0], ["Mn", "4e", 0, 0.9279, 0.25], ["Al", "8f", 0.1185, 0.4865, 0.3743], ["F", "8f", 0.0036, 0.4226, 0.6567], ["F", "8f", 0.0567, 0.0475, 0.1211], ["F", "8f", 0.0821, 0.3027, 0.4757], ["F", "8f", 0.116, 0.2131, 0.2965], ["F", "8f", 0.131, 0.2329, 0.9518], ["F", "8f", 0.1581, 0.3029, 0.7797], ["F", "8f", 0.244, 0.4225, 0.4063]], "relaxed_in": "r²SCAN+U (U = 1.7 eV on Mn)", "starting_structure": "a calculated one from the Materials Project"}, "ground_state": {"method": "r²SCAN+U", "program": "dft", "energy_above_hull_meV_per_atom": 0, "band_gap_eV": 1.62, "magnetic_order": "ferrimagnetic", "kind_of_order_is_decided_in_this_method": false}, "notes_on_the_results": {"notes": ["Both edges belong to the majority spin.", "The remaining notes are on the crystal's structure and ground state.", "The magnetic order is undecided, since the lowest states are too close to rank with confidence."]}, "run_times": {"this_property": ["HSE06 single point with band energies (40 atoms, 15 k-points, bands at 5 k-points, spin-polarised): 94 s on 16 vCPUs (AMD EPYC)."]}}